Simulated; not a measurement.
{"formula": "Ba3CdPu2O9", "space_group": "P-3m1", "property": "effective masses", "method": {"name": "r²SCAN without spin–orbit coupling or phonons, as the bare bands' conductivity masses, averaged over each edge's carriers at 300 K", "program": "The DFT code and BoltzTraP2 26.3.1"}, "notes": ["A carrier's mass is the harmonic mean over directions.", "The distance to the next band is the least at one k-point, among the states within 0.1 eV of the edge.", "The moments are held in their order, which a real crystal may have lost at 300 K. Another order, even of nearly the same energy, can halve or double a heavy mass.", "Values are capped at 50 mₑ. A heavier mass is only rough, and the interpolation's noise can make it far too light.", "In reality an actinide's 5f bands are much changed by spin–orbit coupling and by correlation, which are left out, so the figures for any edge that is made of them are only a rough guide.", "The remaining notes are on the crystal's structure and ground state.", "A partly filled 5f shell has several states in r²SCAN, and a calculation can end in one that is up to 0.1 eV per atom above the lowest, with another gap and another ranking of the magnetic orders.", "r²SCAN puts the filled 5f levels of plutonium too high and the empty ones too low, so the real gap may be much wider than r²SCAN's, as it was by 1.5 to 2 eV in our tests of three dioxides.", "r²SCAN can choose the wrong magnetic order, or give one to a crystal that really has none."], "caution": "Some of these results are doubtful; see the notes after them.", "structure": {"cell": {"a": 6.117, "c": 7.524}, "sites": [["Ba", "1a", 0, 0, 0], ["Ba", "2d", "1/3", "2/3", 0.3488], ["Cd", "1b", 0, 0, 0.5], ["Pu", "2d", "1/3", "2/3", 0.8317], ["O", "3e", 0.5, 0, 0], ["O", "6i", 0.1733, 0.8267, 0.6742]], "relaxed_in": "r²SCAN", "starting_structure": "a calculated one from the Alexandria database"}, "values": {"electron_mass_mₑ": 32, "electron_masses_by_direction_mₑ": {"in the ab plane": 22, "along c": "over 50"}, "electron_density_of_states_mass_mₑ": 23, "effective_density_of_conduction_states_at_300_K_per_cm3": 2.7e+21, "conduction_bottom_at": "H", "distance_to_the_next_conduction_band_of_its_spin_eV": 0.34, "hole_mass_mₑ": 15, "hole_masses_by_direction_mₑ": {"in the ab plane": 17, "along c": 12}, "hole_density_of_states_mass_mₑ": 16, "effective_density_of_valence_states_at_300_K_per_cm3": 1.6e+21, "valence_top_at": "M", "distance_to_the_next_valence_band_of_its_spin_eV": 0.0}, "ground_state": {"method": "r²SCAN", "program": "dft", "energy_above_hull_meV_per_atom": 12, "magnetic_order": "antiferromagnetic"}, "notes_on_the_results": {"notes": ["Electrons, whose edge lies at H: 21.9 mₑ in the ab plane and 670 along c, with a harmonic mean of 32.4. Their density-of-states mass, with all bands and valleys, is 22.8 mₑ. At the edge's own wavevector, the next band of its spin lies 0.62 eV higher. Among the states within 0.1 eV of the edge, that vertical distance falls to about 0.34 eV.", "HSE06 puts the conduction bottom at K, so the electrons' masses may differ from these.", "The gap of these bands, 1.10 eV, is well under HSE06's, 3.03, so their edges may be other states than the real ones, or have other shapes.", "The remaining notes are on the crystal's structure and ground state.", "The ground state's moments on plutonium are the spins alone, without the orbital moments that spin–orbit coupling brings. The real moments on plutonium, and their order, may be quite different, or they may vanish."], "on_the_method": {"known_error": "We have no test on magnets or on bands as narrow as its electrons' and holes', whose masses depend strongly on the functional, and whose real carriers often hop as small polarons."}}, "run_times": {"this_property": ["r²SCAN single point with band energies, 4 runs (15 atoms, 144 k-points, spin-polarised): from 46 s (bands at 38 k-points) to 3.4 min (bands at 320 k-points) on 16 vCPUs (Intel Xeon), summing to 7.4 min.", "BoltzTraP2, band interpolation and Boltzmann transport (15 atoms, 10 bands, 72 irreducible k-points): 5 s on 4 vCPUs (Intel Xeon).", "Together these used 2.0 vCPU-hours."]}}